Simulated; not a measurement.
{"title": "SnF₂ leaving (*Si)SnF₃, on Si(100)-(2×1), with one F on each dimer atom (after 2 F₂)", "sort": "elimination of a divalent product", "process": "chemical etching, by neutral molecules or atoms in a vacuum, with no ions, light or solvent", "equation": "(*Si)SnF₃ → *SiF + SnF₂(g)", "notation": "A star marks an atom that is bound to the rest of the solid, a dot a dangling bond, and (g) one molecule or atom in the gas.", "surface": "Si(100)-(2×1), with one F on each dimer atom. Sn took the place of the reacting Si atom. The surface had already been through (*Si)₂(*SiF)SnF + F₂(g) → (*Si)₂SnF₂ + *SiF₂. Then came (*Si)₂SnF₂ + F₂(g) → (*Si)SnF₃ + *SiF. Each earlier step gave the lowest such product that a search found, whatever its barrier.", "series": [{"series": "A surface atom hands back one end group and leaves with two (the surface: Si(100)-(2×1), with one F on each dimer atom; the site: 1; the atom's end groups: F₃; the atom's bonds to the solid: 1; the earlier steps: 2 × F₂; the group that moves: F)", "what_changes": "the reacting element", "here": "Sn"}, {"series": "A surface atom hands back one end group and leaves with two (the surface: Si(100)-(2×1), with one X on each dimer atom; the site: 1; the atom's end groups: X₃; the atom's bonds to the solid: 1; the earlier steps: 2 × X₂; the reacting element: Sn; the group that moves: X)", "what_changes": "the halogen X", "here": "F"}], "method": {"slab": "The slab was cut from the bulk crystal, with 7 atomic layers and an H-capped back. The lowest 2 layers and their H are held. For this record DFT relaxed all but the 32 held atoms of the slab's 84 (SnSi₅₅H₁₆F₁₂), in a periodic cell of 10.87 by 10.87 Å at 90° (1.18 nm²) that is 25 Å high. The cell's sides and the held atoms' places were set beforehand, with our DFT code, another plane-wave PAW code.", "dft": "Plane-wave PAW DFT in VASP 6.6.1, with a cutoff of 500 eV, a 2×2 mesh of k-points shifted from Γ by 0.5 and 0.5 of a step, Gaussian smearing of 0.01 eV and a dipole correction. Each gas is one molecule in a box, at the same cutoff. The PAW datasets are VASP's F_GW_new, H_GW, Si and Sn_d, whose projectors are applied in real space on slabs. Structures were converged on r²SCAN+rVV10's own forces, to 0.03 eV/Å unless a doubt says otherwise, by our optimiser, in which a learned potential only chooses the next point. Each energy is then a single point from a fresh start, with its total moment held at a whole number. Where a closed shell on a slab had orbitals that polarise easily, or a narrow gap, a start with opposed moments was tried too, and a triplet if that won, if the gap was narrow or, in r²SCAN+rVV10, if one atom had filled and empty levels close together. A molecule with a small gap was tried at other total moments. Other methods began from r²SCAN+rVV10's moments, and on a slab kept an open shell's total. The lowest state is given, and that search can miss a lower one. The values in HSE06-D3(BJ), rev-vdW-DF2 and RPBE are such single points on r²SCAN+rVV10's structures, and not those methods' own minima or saddles. RPBE has no dispersion term, so can put a state that dispersion binds, as it does a large adsorbed molecule, far too high. The values on a finer k-mesh are single points on the same structures. Short launches in RPBE start each run, seed its spins, and print the charges of r²SCAN+rVV10's orbitals, which they then hold still. Their energies and forces, of which VASP can warn, aren't used. HSE06's exact exchange is on VASP's coarser grid (PRECFOCK = Fast), which by an estimate puts about 1% of such cases off by 0.02 to 0.05 eV, or over 10% of a small value.", "search": "Paths were searched with the potential PET-MAD (PET-MAD-S 1.6, learned from r²SCAN without spin), with D3(BJ) added. From 3 choices of reacting atoms it relaxed 321 poses with the bonds half made, tried to climb from 41 of them to saddles, and drove the bonds from 30 other starts, and found 13 paths, repeats included. 3 of the lowest paths were then tried in DFT. The record gives the lowest, preferring those without side reactions. Each saddle has a negative curvature in DFT, and was followed down on both sides. A lower path, or another reaction altogether, may exist. Beside those counts, a second search from 35 new starts, with another learned potential, offered DFT no further path. The lowest product was also sought by a second search, from new starts.", "zero_point_terms": "They are harmonic, from the vibrations of 9 atoms at and around the reacting bonds, with all the others held. DFT's are from central differences of 0.03 Å, which soften the turning of an X–H, so that a free H₂'s or HF's reads up to about 200i cm⁻¹. "}, "known_errors": ["Against seven measured activation energies of eliminations from silanes, halodisilanes and germanes in the gas, r²SCAN+rVV10 with zero-point terms was off by 0.18 eV on average (8%), and missed our mark on the changes between like reactions (0.28 eV off, or about 100% of their mean size). On those molecules ωB97M-V (7%) and CCSD(T) (5%) met our marks. Taking SiF₂, SiCl₂, GeCl₂ or GeBr₂ out of a whole dimer on a perfect (100) terrace needed about twice the energy that their measured desorption temperatures imply (2.1 eV or 93% more, for an assumed prefactor of 10¹⁴ per second), which missed our mark, so a real face probably loses them by another route. These checks, and any counts of repeated searches, are from calculations in our DFT code, another code. The quickest 26 of 28 steps that were searched afresh in both codes had the same sort of outcome, though in one a search found only a part of the path. Their r²SCAN+rVV10 barriers and other energies differed by a mean 0.018 eV (under 2%), and by at most 0.05 eV but for two reaction energies (0.13 and 0.28 eV), whose searches probably found different products. The other 2 weren't compared.", "In a random 44 steps with a whole barrier, a harder search from another seed moved that by a mean 0.04 eV (3%), and lowered no highest saddle by over 0.05 eV, but in two it found only a barrier 0.3 or 0.5 eV (5 or 48%) higher. Of eight with a partial or stray path, it lowered one by 1.05 eV (75% of those barriers' mean). Of 11 with no barrier, it gave a saddle in one. ", "Energies are electronic ones, extrapolated to no smearing, with no zero-point, thermal or entropy terms and no spin–orbit coupling. They hold for this slab and coverage, and the slab's size wasn't varied for this case.", "A surface that earlier steps prepared may not be in its lowest form. ", "The earlier steps leave the group in a pit, where its neighbours' new atoms can press on it, and its leaving relieves that strain. "], "reacting_bonds": {"mechanism_searched": "The reacting Sn atom hands F to the Si atom below it, and leaves.", "site_and_mechanism": "directly", "bonds_to_form": ["Si48–F83"], "bonds_to_break": ["Sn49–F83", "Sn49–Si48"]}, "outcome": "Two saddles were found on the path. The step's largest rise is from intermediate 1 to the products apart.", "values": [{"quantity": "barrier", "definition": "The energy of saddle 1 less that of the surface before the step. It's the path's largest rise from a minimum to a later saddle.", "eV": {"r²SCAN+rVV10": 0.71, "HSE06-D3(BJ)": 0.78, "rev-vdW-DF2": 0.31, "RPBE": 0.3, "r²SCAN+rVV10 on a finer k-mesh": 0.71}, "agreement": "The slab's 3 methods with dispersion span 0.47 eV, or 66% of r²SCAN+rVV10's value.", "zero_point_term_to_add_eV": {"r²SCAN+rVV10": -0.04}}, {"quantity": "reverse barrier", "definition": "The energy of saddle 1 less that of intermediate 1. It's the largest such rise on the way back from the path's end. Each method takes its own largest such value, among the sound states that it calculated, so in RPBE it's from the path's end to saddle 1.", "eV": {"r²SCAN+rVV10": 1.74, "HSE06-D3(BJ)": 1.76, "rev-vdW-DF2": 1.46, "RPBE": 1.56, "r²SCAN+rVV10 on a finer k-mesh": 1.74}, "agreement": "The slab's 3 methods with dispersion span 0.30 eV, or 17% of r²SCAN+rVV10's value.", "zero_point_term_to_add_eV": {"r²SCAN+rVV10": -0.04}}, {"quantity": "largest rise", "definition": "Each method's own largest rise from one state to a later one, between the reactants and the products, among the states that it calculated. In r²SCAN+rVV10 it's from intermediate 1 to the products apart.", "eV": {"r²SCAN+rVV10": 1.26, "HSE06-D3(BJ)": 1.13, "rev-vdW-DF2": 1.02, "RPBE": 0.3, "r²SCAN+rVV10 on a finer k-mesh": 1.26}, "agreement": "The slab's 3 methods with dispersion span 0.24 eV, or 19% of r²SCAN+rVV10's value.", "zero_point_term_to_add_eV": {"r²SCAN+rVV10": -0.03}}, {"quantity": "reaction energy", "definition": "The energy of the products apart less that of the surface before the step. It's negative where the step releases energy. The surface after is the lowest of 2 relaxed forms.", "eV": {"r²SCAN+rVV10": 0.23, "HSE06-D3(BJ)": 0.15, "rev-vdW-DF2": -0.13, "RPBE": -1.12, "r²SCAN+rVV10 on a finer k-mesh": 0.23}, "agreement": "The slab's 3 methods with dispersion disagree on the sign, and span 0.36 eV, or 157% of r²SCAN+rVV10's value. RPBE, without dispersion, has the opposite sign to r²SCAN+rVV10.", "zero_point_term_to_add_eV": {"r²SCAN+rVV10": -0.03}}, {"quantity": "reaction energy before anything leaves", "definition": "The energy of the path's end less that of the surface before the step.", "eV": {"r²SCAN+rVV10": -0.76, "HSE06-D3(BJ)": -0.81, "rev-vdW-DF2": -1.02, "RPBE": -1.26, "r²SCAN+rVV10 on a finer k-mesh": -0.75}, "agreement": "The slab's 3 methods with dispersion agree on the sign, and span 0.26 eV, or 34% of r²SCAN+rVV10's value. RPBE, without dispersion, has the same sign as r²SCAN+rVV10.", "zero_point_term_to_add_eV": {"r²SCAN+rVV10": -0.01}}, {"quantity": "desorption energy of what leaves", "definition": "The energy of the products apart less that of the path's end. It includes the surface's relaxation afterwards, and no barrier to it was searched for.", "eV": {"r²SCAN+rVV10": 0.99, "HSE06-D3(BJ)": 0.96, "rev-vdW-DF2": 0.89, "RPBE": 0.13, "r²SCAN+rVV10 on a finer k-mesh": 0.99}, "agreement": "The slab's 3 methods with dispersion agree on the sign, and span 0.10 eV, or 10% of r²SCAN+rVV10's value. RPBE, without dispersion, has the same sign as r²SCAN+rVV10.", "zero_point_term_to_add_eV": {"r²SCAN+rVV10": -0.02}}], "rate_constants": {"about": "log₁₀ of rates in s⁻¹ over one saddle at one site, by harmonic transition-state theory. Each takes its method's energies, and r²SCAN+rVV10's quantum vibrations of the atoms that the zero-point terms cover, with those under 50 cm⁻¹ raised to that. The spread is that of the methods with dispersion. It isn't the whole error, since tunnelling, other paths, anharmonic motion and the other atoms' entropy are left out. None is given where a barrier is too low for the theory, or from a molecule that the method binds by under 3kT. They haven't been checked against measurements, and aren't rates of growth or etching.", "tables": [{"of": "From the surface before the step over saddle 1. Another stretch of the step rises by more than this barrier, so the whole step can be slower. ", "rates": [{"celsius": 25, "log10_per_second": {"r²SCAN+rVV10": 1.0, "HSE06-D3(BJ)": -0.1, "rev-vdW-DF2": 7.7, "RPBE": 7.9}, "spread_in_decades": 7.8}, {"celsius": 250, "log10_per_second": {"r²SCAN+rVV10": 6.0, "HSE06-D3(BJ)": 5.4, "rev-vdW-DF2": 9.9, "RPBE": 10.0}, "spread_in_decades": 4.5}, {"celsius": 600, "log10_per_second": {"r²SCAN+rVV10": 8.8, "HSE06-D3(BJ)": 8.4, "rev-vdW-DF2": 11.1, "RPBE": 11.1}, "spread_in_decades": 2.7}]}, {"of": "Backwards from intermediate 1 over saddle 1. ", "rates": [{"celsius": 25, "log10_per_second": {"r²SCAN+rVV10": -16.4, "HSE06-D3(BJ)": -16.7, "rev-vdW-DF2": -11.8, "RPBE": null}, "spread_in_decades": 4.9}, {"celsius": 250, "log10_per_second": {"r²SCAN+rVV10": -3.9, "HSE06-D3(BJ)": -4.1, "rev-vdW-DF2": -1.3, "RPBE": null}, "spread_in_decades": 2.8}, {"celsius": 600, "log10_per_second": {"r²SCAN+rVV10": 2.7, "HSE06-D3(BJ)": 2.6, "rev-vdW-DF2": 4.3, "RPBE": null}, "spread_in_decades": 1.7}]}]}, "notes": ["A separate search over sites and conformers found no product of this equation alone that lies more than 0.05 eV below this path's."], "states": {"about": "All of these are r²SCAN+rVV10's, unless a key names another method. An atom's number is its place in the cell, and a bonded neighbour is any atom within about 1.3 times the sum of the covalent radii, which at a saddle can be a mere contact. Energies count from the surface before the step, with any arriving gas far away. An imaginary wavenumber is from DFT's curvature along a direction that the optimiser's model gave, so its size is roughly a lower limit. A slab's gap and edges are those of the whole thin slab at its k-points, surface states and underside included, so they aren't the material's own. Those points omit Γ, so they can overstate even the slab's gap, and serve only to compare states. Where a molecule has no bound empty level, its LUMO is a state of its box. The dipole is the whole cell's, and is positive where its positive end is on top. Bader's charges are left out where their basins were doubtful, and on a slab with covalent bonds between like atoms, where their signs can mislead. Hirshfeld's are on another scale, and are usually several times smaller. ", "in_order": [{"state": "the surface before the step", "is": "a minimum", "energy_eV": 0.0, "lengths_Å": {"Si48–F83": 3.35, "Sn49–F83": 1.95, "Sn49–Si48": 2.57}, "bonded_neighbours_Å": {"Si48": "Si56 2.34, Si36 2.34, Si33 2.36, Sn49 2.57", "Sn49": "F73 1.90, F83 1.95, F81 1.97, F84 2.42, Si48 2.57", "F83": "Sn49 1.95"}, "hirshfeld_charges_e": {"Si48": 0.0, "Sn49": 0.63, "F83": -0.26}, "gap_eV": {"r²SCAN+rVV10": 1.63, "HSE06-D3(BJ)": 2.09}, "band_edges_from_the_vacuum_eV": {"r²SCAN+rVV10": {"highest_filled": -7.17, "lowest_empty": -5.54}, "HSE06-D3(BJ)": {"highest_filled": -7.54, "lowest_empty": -5.46}}, "dipole_e_Å": -1.26}, {"state": "the path's start", "is": "a minimum", "energy_eV": 0.0, "lengths_Å": {"Si48–F83": 3.36, "Sn49–F83": 1.95, "Sn49–Si48": 2.57}}, {"state": "saddle 1", "is": "a saddle", "energy_eV": 0.71, "lengths_Å": {"Si48–F83": 2.84, "Sn49–F83": 2.04, "Sn49–Si48": 3.39}, "angles_deg": {"Sn49–F83–Si48": 86, "Sn49–Si48–F83": 37}, "bonded_neighbours_Å": {"Si48": "Si36 2.33, Si56 2.34, Si33 2.34", "Sn49": "F73 1.93, F83 2.04, F81 2.25", "F83": "Sn49 2.04"}, "hirshfeld_charges_e": {"Si48": 0.13, "Sn49": 0.55, "F83": -0.26}, "gap_eV": {"r²SCAN+rVV10": 0.67, "HSE06-D3(BJ)": 1.05}, "dipole_e_Å": -1.14, "other_bonds_since_the_reactants": "Si54–F81 formed, and Sn49–F84 parted"}, {"state": "intermediate 1", "is": "a minimum", "energy_eV": -1.03, "lengths_Å": {"Si48–F83": 1.66, "Sn49–F83": 2.37, "Sn49–Si48": 3.69}, "bonded_neighbours_Å": {"Si48": "F83 1.66, Si56 2.32, Si36 2.35, Si33 2.37", "Sn49": "F73 1.99, F81 2.01, F83 2.37", "F83": "Si48 1.66, Sn49 2.37"}, "hirshfeld_charges_e": {"Si48": 0.16, "Sn49": 0.6, "F83": -0.14}, "gap_eV": {"r²SCAN+rVV10": 1.58, "HSE06-D3(BJ)": 2.05}, "dipole_e_Å": -0.54, "other_bonds_since_the_reactants": "Sn49–F84 parted"}, {"state": "saddle 2", "is": "a saddle", "energy_eV": -0.69, "lengths_Å": {"Si48–F83": 1.6, "Sn49–F83": 3.67, "Sn49–Si48": 5.22}, "angles_deg": {"Sn49–F83–Si48": 162, "Sn49–Si48–F83": 13}, "bonded_neighbours_Å": {"Si48": "F83 1.60, Si56 2.34, Si33 2.35, Si36 2.38", "Sn49": "F73 1.95, F81 2.02, F78 2.44", "F83": "Si48 1.60"}, "hirshfeld_charges_e": {"Si48": 0.17, "Sn49": 0.6, "F83": -0.17}, "gap_eV": {"r²SCAN+rVV10": 1.59, "HSE06-D3(BJ)": 2.06}, "dipole_e_Å": -0.57, "other_bonds_since_the_reactants": "Sn49–F78 formed, and Sn49–F84 parted"}, {"state": "the path's end", "is": "a minimum", "energy_eV": -0.76, "lengths_Å": {"Si48–F83": 1.61, "Sn49–F83": 4.08, "Sn49–Si48": 5.65}, "bonded_neighbours_Å": {"Si48": "F83 1.61, Si56 2.34, Si33 2.35, Si36 2.40", "Sn49": "F73 1.94, F81 2.02", "F83": "Si48 1.61"}, "hirshfeld_charges_e": {"Si48": 0.18, "Sn49": 0.6, "F83": -0.17}, "gap_eV": {"r²SCAN+rVV10": 1.57, "HSE06-D3(BJ)": 2.04}, "dipole_e_Å": -0.59, "other_bonds_since_the_reactants": "Sn49–F84 parted"}, {"state": "the surface after the step", "is": "a minimum", "lengths_Å": {"Si48–F83": 1.61}, "bonded_neighbours_Å": {"Si48": "F83 1.61, Si56 2.34, Si33 2.35, Si36 2.40", "F83": "Si48 1.61"}, "hirshfeld_charges_e": {"Si48": 0.18, "F83": -0.18}, "gap_eV": {"r²SCAN+rVV10": 1.56, "HSE06-D3(BJ)": 2.03}, "band_edges_from_the_vacuum_eV": {"r²SCAN+rVV10": {"highest_filled": -6.84, "lowest_empty": -5.28}, "HSE06-D3(BJ)": {"highest_filled": -7.21, "lowest_empty": -5.18}}, "dipole_e_Å": -1.05}, {"state": "the leaving gas", "is": "a molecule of SnF₂", "bonded_neighbours_Å": {"Sn49": "F73 1.94, F81 1.94"}, "hirshfeld_charges_e": {"Sn49": 0.64}, "homo_lumo_gap_eV": {"r²SCAN+rVV10": 4.4, "HSE06-D3(BJ)": 5.16}}]}, "structures": {"about": "Positions in Å of the reacting groups and the atoms that hold them, with the vacuum along +z. The minima and saddles are r²SCAN+rVV10's. The slab is periodic in its plane, so two bonded atoms may be printed a cell apart.", "the path's start": "Si33 -0.09 5.43 12.44; Si36 2.79 2.77 12.32; Si48 1.21 3.88 13.65; Sn49 1.58 5.29 15.77; Si54 -0.52 8.66 14.97; Si56 0.41 2.08 14.91; F73 2.41 5.17 17.47; F78 -0.23 8.44 16.52; F81 1.87 7.19 15.34; F83 -0.32 5.56 16.13; F84 3.70 5.56 14.62", "saddle 1": "Si33 -0.08 5.49 12.48; Si36 2.76 2.74 12.28; Si48 1.15 3.82 13.57; Sn49 0.90 5.22 16.65; Si54 -0.29 8.44 15.10; Si56 0.47 2.07 14.97; F73 -0.23 6.05 17.97; F78 -0.36 8.77 16.67; F81 0.92 7.16 15.49; F83 -0.72 4.81 15.47; F84 3.19 5.73 14.48", "saddle 2": "Si33 -0.06 5.41 12.44; Si36 2.73 2.82 12.38; Si48 1.16 3.93 13.79; Sn49 1.82 7.53 17.51; Si54 -0.52 8.69 14.86; Si56 0.37 2.04 14.94; F73 0.61 6.04 17.21; F78 -0.13 8.54 16.46; F81 2.38 7.71 15.58; F83 1.56 4.78 15.09; F84 3.71 5.53 14.59", "the path's end": "Si33 -0.07 5.40 12.39; Si36 2.73 2.85 12.40; Si48 1.14 3.98 13.80; Sn49 2.35 8.03 17.55; Si54 -0.47 8.63 14.86; Si56 0.39 2.07 14.94; F73 2.10 6.11 17.49; F78 0.01 8.26 16.40; F81 2.81 8.10 15.58; F83 1.41 4.92 15.07; F84 3.63 5.58 14.60"}, "run_times": ["r²SCAN+rVV10 relaxation in VASP, with the learned potential PET-MAD choosing the steps, 2 runs (80 atoms): 770 to 853 s each on 16 vCPUs (AMD EPYC).", "r²SCAN+rVV10 single point in VASP, after a rough start in RPBE, 23 runs (80 to 84 atoms): 206 to 1,937 s each on 32 vCPUs (AMD EPYC, Intel Xeon).", "search for the lowest product with the learned potential PET-MAD and D3(BJ), 3 runs (82 to 84 atoms): 196 to 311 s each on 16 vCPUs (AMD EPYC).", "r²SCAN+rVV10 relaxation of a molecule in VASP, with the learned potential PET-MAD choosing the steps, 3 runs (2 to 3 atoms): 75 to 123 s each on 8 vCPUs (AMD EPYC).", "r²SCAN+rVV10 single point of a molecule in VASP, after a rough start in RPBE, 5 runs (2 to 3 atoms): 43 to 101 s each on 8 vCPUs (AMD EPYC, Intel Xeon).", "r²SCAN+rVV10 relaxation in VASP, with the learned potential PET-MAD choosing the steps, 10 runs (81 to 84 atoms): 272 to 865 s each on 32 vCPUs (AMD EPYC).", "relaxations with the learned potential PET-MAD and D3(BJ) (84 atoms): 419 s on 8 vCPUs (AMD EPYC).", "search for the step's paths with the learned potential PET-MAD and D3(BJ), 2 runs (84 atoms): 2,299 to 3,027 s each on 16 vCPUs (AMD EPYC, Intel Xeon).", "starts for a second search with the learned potential PET-MAD and D3(BJ), 2 runs (84 atoms): 314 to 396 s each on 8 vCPUs (AMD EPYC).", "searches for saddles and their ends with a learned potential, and not DFT, 2 runs (84 atoms): 15 to 20 s each on one shared H100.", "r²SCAN+rVV10 search for saddles and their ends in VASP, with the learned potential PET-MAD choosing the steps, 2 runs (84 atoms): 19,065 to 19,735 s each on 32 vCPUs (AMD EPYC, Intel Xeon).", "first guesses at the step's saddles with the learned potential PET-MAD and D3(BJ) (84 atoms): 386 s on 16 vCPUs (AMD EPYC).", "relaxations with a learned potential, and not DFT (81 atoms): 10 s on one shared H100.", "checks of the proposed structures with the learned potential PET-MAD and D3(BJ) (84 atoms): 38 s on 8 vCPUs (AMD EPYC).", "rev-vdW-DF2 single point of a molecule in VASP, after a rough start in RPBE, 2 runs (3 atoms): 95 to 136 s each on 8 vCPUs (AMD EPYC, Intel Xeon).", "RPBE single point of a molecule in VASP, after a rough start in RPBE, 2 runs (3 atoms): 21 to 30 s each on 8 vCPUs (AMD EPYC, Intel Xeon).", "HSE06-D3(BJ) single point of a molecule in VASP, after a rough start in RPBE, 2 runs (3 atoms): 36 to 47 s each on 8 vCPUs (AMD EPYC, Intel Xeon).", "rev-vdW-DF2 single point in VASP, after a rough start in RPBE, 6 runs (81 to 84 atoms): 180 to 521 s each on 16 vCPUs (AMD EPYC, Intel Xeon).", "RPBE single point in VASP, after a rough start in RPBE, 6 runs (81 to 84 atoms): 159 to 602 s each on 16 vCPUs (AMD EPYC, Intel Xeon).", "HSE06-D3(BJ) single point in VASP, after a rough start in RPBE, 6 runs (81 to 84 atoms): 654 to 1,444 s each on 32 vCPUs (AMD EPYC).", "r²SCAN+rVV10 force constants by finite differences in VASP, 6 runs (81 to 84 atoms): 2,082 to 7,626 s each on 32 vCPUs (AMD EPYC, Intel Xeon).", "r²SCAN+rVV10 force constants by finite differences in VASP, 2 runs (3 atoms): 406 to 559 s each on 8 vCPUs (AMD EPYC)."]}